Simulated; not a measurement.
{"series": "O on the dangling bonds in a stack of nitrided SiO₂ on Si(001)", "what_changes": "the site", "about": "These values are gathered from the members' own records, and the series may have further members that aren't given here. A pair of members is compared in the methods that have both. The methods disagree on it if two put it in opposite orders, each by more than any stated margin, and it's otherwise too close to tell if one is within that margin. Signs are counted likewise. A percentage is null where the mean size is within the margin. Agreement between methods doesn't show that they're right.", "quantities": [{"quantity": "the binding energy against the free atoms or radicals, in eV, with the Fermi level at mid-gap in Si", "methods_and_checks": ["Plane-wave PAW DFT, with waves that fade out about a cutoff of 510 eV and end at 561, the one k-point (¼, ¼, ¼) and 0.01 eV of Gaussian smearing. The meta-GGA r²SCAN and the screened hybrid HSE06 each relaxed all the atoms, at a fixed lattice. The learned potential PET-MAD proposed the forms. Each defect is in its lowest held charge, and a group such as OH is whole unless a note says otherwise. A layer's band edges are calculated apart, in the same functional on a k-mesh, and lined up by the potential at its inner atoms. They are the bulk material's, and lack a thin layer's confinement, though a monolayer's are those of the lone sheet. A crystal's have r²SCAN's shift from spin–orbit coupling, which nothing else has, and a glass's lie in the tails of its bands. Against 10 measured activation energies of H₂'s reaction with dangling bonds and of the H's loss, with zero-point terms, HSE06 was 0.35 eV off on average (16% of their size). That missed our marks, but beat predicting no change between like cases. The others' mean misses were: HISS 0.36 eV (17%), r²SCAN 0.39 eV (18%). At the Si and Ge of a channel, its barriers counted from H₂ in the gas were on average 0.33 eV too low (21%), and its energies to free an H atom 0.48 eV too high (18%). Some of the measured barriers count from H₂ dissolved in the oxide, which could move that first error by 0.1 eV (6%) either way. Those are all in Si, SiGe, SiC or SiO₂, and no other material's, passivant's or step's energy was checked. r²SCAN's anharmonic X–H stretches were on average 2.6% from 12 measured ones, some of them on free surfaces. That failed our check, as it did no better between like cases than predicting no change. Against 10 measured levels of dangling bonds at Si and SiC under SiO₂, HSE06 was 0.58 eV off on average (28% of the gap). That failed our check, as it did no better between like cases than predicting no change. On Si its +1/0 levels were on average 0.31 eV too low (28%), and its 0/−1 levels 0.13 eV too high (12%). On SiC those of a C adatom over a second-layer C, which may not be the measured centre, were 2.01 eV too high (62%). Against 46 measured levels of main-group defects in bulk crystals, placed in the middle of such stacks' channels, HSE06 gave a value for 43, and was 0.13 eV off on average (7% of the gap). That missed our marks, but beat predicting no change between like cases. Against 24 measured levels of transition metals placed likewise, HSE06 was 0.18 eV off on average (13% of the gap). That passed our check. Against 9 measured levels in insulators, which are less surely assigned, HSE06 gave a value for 7, and was 0.54 eV off on average (8% of the insulator's calculated gap), mostly too low. That missed our marks, but beat predicting no change between like cases. Against 36 measured valence offsets at insulators, HSE06 was 0.73 eV off on average (36% of their size), mostly too low. That missed our marks, but beat predicting no change between like cases. HSE06's isotropic hyperfine couplings were a median of 22% from 9 measured ones. That missed our marks, but beat predicting no change between like cases."], "members": [{"member": "a dangling bond on Si, backed by three O, at H148, 5.9 Å into the amorphous SiO₂ from interface 1, Si(001) under nitrided SiO₂", "note": "At mid-gap HSE06 has the charge 0 when bare, and −1 with the passivant. The stack was built round an H atom at this site, so a larger passivant may have less room than one that was there as the insulator grew. In HSE06 the passivant isn't only a cap, as it also bonds to other atoms: in charge −1, Si179. Such a charge's energies aren't those of one bond.", "HSE06": 6.31, "HISS": 6.2, "r²SCAN": 6.71}, {"member": "a dangling bond on Si, backed by three Si, at H133, 1.4 Å into the Si from interface 1, Si(001) under nitrided SiO₂", "note": "The stack was built round an H atom at this site, so a larger passivant may have less room than one that was there as the insulator grew. In HSE06 the passivant isn't only a cap, as it also bonds to other atoms: in charge +1 and 0, Si113; in charge −1, Si174. Such a charge's energies aren't those of one bond. With the passivant: In HSE06's charge +1 and 0 every held start rebonded, so that the defect left the site at which it was made, or spread into the glass. A level to a charge that stayed includes that rearrangement, which needn't be undone when the carrier returns. With the passivant: In charge 0 the atoms ended in different forms in HSE06 and r²SCAN, so part of their difference is one of structure.", "HSE06": 5.71, "HISS": 5.79, "r²SCAN": 6.01}], "agreement": {"margin": 0.05, "all methods": {"on_each_member's_sign": {"agree": 2, "disagree": 0}, "on_each_pair's_order": {"agree": 1, "disagree": 0}}, "HISS against HSE06": {"on_each_member's_sign": {"agree": 2, "disagree": 0}, "on_each_pair's_order": {"agree": 1, "disagree": 0}, "mean_difference": -0.015, "mean_absolute_difference_as_percent_of_the_mean_size": 1.6, "mean_absolute_difference_in_changes_between_members_as_percent_of_their_mean_size": 31.7}, "r²SCAN against HSE06": {"on_each_member's_sign": {"agree": 2, "disagree": 0}, "on_each_pair's_order": {"agree": 1, "disagree": 0}, "mean_difference": 0.35, "mean_absolute_difference_as_percent_of_the_mean_size": 5.8, "mean_absolute_difference_in_changes_between_members_as_percent_of_their_mean_size": 16.7}}}, {"quantity": "the energy that passivation takes up, in eV, with atoms exchanged with their elements and the Fermi level at mid-gap in Si", "methods_and_checks": ["Plane-wave PAW DFT, with waves that fade out about a cutoff of 510 eV and end at 561, the one k-point (¼, ¼, ¼) and 0.01 eV of Gaussian smearing. The meta-GGA r²SCAN and the screened hybrid HSE06 each relaxed all the atoms, at a fixed lattice. The learned potential PET-MAD proposed the forms. Each defect is in its lowest held charge, and a group such as OH is whole unless a note says otherwise. A layer's band edges are calculated apart, in the same functional on a k-mesh, and lined up by the potential at its inner atoms. They are the bulk material's, and lack a thin layer's confinement, though a monolayer's are those of the lone sheet. A crystal's have r²SCAN's shift from spin–orbit coupling, which nothing else has, and a glass's lie in the tails of its bands. Against 10 measured activation energies of H₂'s reaction with dangling bonds and of the H's loss, with zero-point terms, HSE06 was 0.35 eV off on average (16% of their size). That missed our marks, but beat predicting no change between like cases. The others' mean misses were: HISS 0.36 eV (17%), r²SCAN 0.39 eV (18%). At the Si and Ge of a channel, its barriers counted from H₂ in the gas were on average 0.33 eV too low (21%), and its energies to free an H atom 0.48 eV too high (18%). Some of the measured barriers count from H₂ dissolved in the oxide, which could move that first error by 0.1 eV (6%) either way. Those are all in Si, SiGe, SiC or SiO₂, and no other material's, passivant's or step's energy was checked. r²SCAN's anharmonic X–H stretches were on average 2.6% from 12 measured ones, some of them on free surfaces. That failed our check, as it did no better between like cases than predicting no change. Against 10 measured levels of dangling bonds at Si and SiC under SiO₂, HSE06 was 0.58 eV off on average (28% of the gap). That failed our check, as it did no better between like cases than predicting no change. On Si its +1/0 levels were on average 0.31 eV too low (28%), and its 0/−1 levels 0.13 eV too high (12%). On SiC those of a C adatom over a second-layer C, which may not be the measured centre, were 2.01 eV too high (62%). Against 46 measured levels of main-group defects in bulk crystals, placed in the middle of such stacks' channels, HSE06 gave a value for 43, and was 0.13 eV off on average (7% of the gap). That missed our marks, but beat predicting no change between like cases. Against 24 measured levels of transition metals placed likewise, HSE06 was 0.18 eV off on average (13% of the gap). That passed our check. Against 9 measured levels in insulators, which are less surely assigned, HSE06 gave a value for 7, and was 0.54 eV off on average (8% of the insulator's calculated gap), mostly too low. That missed our marks, but beat predicting no change between like cases. Against 36 measured valence offsets at insulators, HSE06 was 0.73 eV off on average (36% of their size), mostly too low. That missed our marks, but beat predicting no change between like cases. HSE06's isotropic hyperfine couplings were a median of 22% from 9 measured ones. That missed our marks, but beat predicting no change between like cases."], "members": [{"member": "a dangling bond on Si, backed by three O, at H148, 5.9 Å into the amorphous SiO₂ from interface 1, Si(001) under nitrided SiO₂", "note": "At mid-gap HSE06 has the charge 0 when bare, and −1 with the passivant. The stack was built round an H atom at this site, so a larger passivant may have less room than one that was there as the insulator grew. In HSE06 the passivant isn't only a cap, as it also bonds to other atoms: in charge −1, Si179. Such a charge's energies aren't those of one bond.", "HSE06": -3.59, "HISS": -3.67, "r²SCAN": -3.88}, {"member": "a dangling bond on Si, backed by three Si, at H133, 1.4 Å into the Si from interface 1, Si(001) under nitrided SiO₂", "note": "The stack was built round an H atom at this site, so a larger passivant may have less room than one that was there as the insulator grew. In HSE06 the passivant isn't only a cap, as it also bonds to other atoms: in charge +1 and 0, Si113; in charge −1, Si174. Such a charge's energies aren't those of one bond. With the passivant: In HSE06's charge +1 and 0 every held start rebonded, so that the defect left the site at which it was made, or spread into the glass. A level to a charge that stayed includes that rearrangement, which needn't be undone when the carrier returns. With the passivant: In charge 0 the atoms ended in different forms in HSE06 and r²SCAN, so part of their difference is one of structure.", "HSE06": -3.0, "HISS": -3.26, "r²SCAN": -3.18}], "agreement": {"margin": 0.05, "all methods": {"on_each_member's_sign": {"agree": 2, "disagree": 0}, "on_each_pair's_order": {"agree": 1, "disagree": 0}}, "HISS against HSE06": {"on_each_member's_sign": {"agree": 2, "disagree": 0}, "on_each_pair's_order": {"agree": 1, "disagree": 0}, "mean_difference": -0.17, "mean_absolute_difference_as_percent_of_the_mean_size": 5.2, "mean_absolute_difference_in_changes_between_members_as_percent_of_their_mean_size": 30.5}, "r²SCAN against HSE06": {"on_each_member's_sign": {"agree": 2, "disagree": 0}, "on_each_pair's_order": {"agree": 1, "disagree": 0}, "mean_difference": -0.235, "mean_absolute_difference_as_percent_of_the_mean_size": 7.1, "mean_absolute_difference_in_changes_between_members_as_percent_of_their_mean_size": 18.6}}}]}